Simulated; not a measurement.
{"material": "amorphous Si₃₁Ge₂₀Te₄₉", "nominal_atomic_percent": {"Ge": 20.0, "Si": 31.0, "Te": 49.0}, "how_its_cells_were_made": "A learned potential (a NEP) cooled 6 melts of about 100 atoms (starting temperature 1200 K) at 0.7 K/ps, under 0.3 GPa, and another, PET-MAD, annealed them. VASP, in r²SCAN+rVV10 without spin, then relaxed each glass's atoms and volume at 0 K. The melts were cooled under a load, which was chosen to bring six trial glasses near their measured densities. So fast a quench leaves more disorder than a real glass has, and the composition may really crystallise or unmix.", "cell": "Number 4 of 6. One cell's values scatter about the glass's.", "atoms_in_the_cell": {"Ge": 20, "Si": 31, "Te": 49}, "structure": {"method": "A learned potential's quench, last relaxed in r²SCAN+rVV10 by our DFT code.", "cubic_cell_side_angstrom": 14.536, "positions_angstrom": {"Ge": [[5.47, 13.09, 13.24], [8.43, 6.7, 6.35], [9.41, 7.85, 8.34], [11.94, 9.48, 3.53], [13.51, 1.37, 13.44], [4.76, 14.06, 8.96], [9.31, 6.89, 10.82], [8.52, 8.98, 13.86], [12.19, 7.34, 13.83], [13.05, 3.47, 4.4], [9.28, 1.02, 10.07], [7.21, 9.22, 3.16], [7.04, 12.89, 9.19], [2.76, 12.81, 8.23], [12.86, 1.97, 11.19], [0.96, 5.49, 12.46], [13.82, 3.37, 0.36], [5.52, 5.16, 4.51], [5.21, 5.7, 0.86], [8.88, 2.91, 1.29]], "Si": [[6.01, 6.97, 13.45], [4.34, 9.47, 1.12], [0.4, 9.03, 0.31], [9.94, 11.22, 6.14], [4.93, 6.48, 11.4], [1.68, 3.45, 7.07], [12.0, 14.16, 14.02], [11.49, 0.18, 10.4], [10.39, 11.13, 2.67], [6.09, 9.36, 13.98], [12.14, 6.13, 6.13], [4.52, 14.16, 0.99], [3.27, 1.77, 3.86], [14.01, 0.81, 7.68], [11.36, 3.83, 11.71], [3.81, 3.71, 0.91], [0.22, 1.42, 9.82], [12.01, 10.06, 5.84], [5.25, 5.38, 8.33], [13.9, 2.97, 6.62], [10.45, 13.5, 6.67], [10.19, 6.04, 4.84], [5.27, 1.87, 1.11], [5.97, 12.84, 2.3], [11.19, 13.29, 2.54], [14.02, 11.09, 6.54], [8.61, 11.04, 4.17], [12.15, 13.97, 8.25], [2.72, 1.53, 6.15], [1.57, 14.35, 11.03], [1.34, 14.21, 6.78]], "Te": [[5.8, 1.98, 3.63], [6.31, 7.89, 5.39], [7.52, 14.26, 11.46], [6.99, 2.51, 13.91], [9.25, 9.49, 11.42], [8.47, 6.34, 13.72], [12.08, 8.21, 7.63], [0.59, 12.67, 4.91], [3.96, 0.63, 11.18], [3.61, 7.32, 2.23], [11.47, 12.75, 11.97], [4.99, 1.49, 7.22], [0.2, 6.48, 0.41], [2.43, 4.03, 3.03], [0.96, 14.23, 13.45], [1.13, 9.25, 7.2], [4.8, 10.78, 3.27], [7.54, 13.37, 4.24], [8.56, 10.34, 8.04], [8.42, 0.31, 7.6], [13.3, 12.82, 1.19], [13.97, 5.95, 4.42], [12.13, 6.22, 11.25], [7.15, 4.42, 6.82], [5.17, 10.63, 11.99], [3.07, 5.63, 6.89], [11.53, 0.09, 4.67], [10.23, 7.58, 2.85], [2.42, 14.42, 2.41], [2.64, 7.47, 11.71], [2.5, 3.43, 13.36], [9.12, 3.6, 10.57], [5.22, 4.12, 10.49], [14.43, 9.55, 2.79], [13.59, 9.48, 12.8], [2.35, 10.62, 0.04], [7.31, 11.95, 0.4], [11.09, 3.86, 14.3], [10.36, 3.6, 4.27], [3.49, 10.68, 6.95], [1.83, 11.92, 10.46], [1.67, 3.45, 9.58], [7.35, 5.33, 2.42], [12.23, 4.34, 7.94], [10.63, 10.28, 0.3], [9.85, 0.05, 0.81], [13.66, 1.82, 2.52], [5.84, 7.68, 9.29], [13.13, 11.75, 8.83]]}}, "density": {"method": "The volume that VASP's r²SCAN+rVV10 gave after the learned potential's quench.", "known_error": "It was about 4% under the measured density in 32 chalcogenide glasses and films.", "g_per_cm3": 4.64}, "thermal_conductivity": {"method": "Calculated by the harmonic theory of Allen and Feldman, in r²SCAN+rVV10 without spin, by our plane-wave PAW DFT code. That relaxed the cell's atoms again at its volume, to 0.003 eV/Å, and found its force constants by perturbation theory, at 300 eV and Γ. They were interpolated to 4×4×4 wavevectors, with the long-ranged forces of the Born charges. A mode's diffusivity sums its couplings to the others by the heat flux, and we gave that sum's delta function a Gaussian's standard deviation of 0.41 meV, which is four spacings of the lower half of the modes. The modes have Bose–Einstein statistics, and the structure is frozen at every temperature. Anharmonicity, the long free paths of sound waves, any electrons' heat and a film's interfaces are left out.", "known_error": "It usually reads low, and it failed its check on changes. For about 35 chalcogenide glasses and films at room temperature, it gave a median of about 0.75 of the measured value, and 0.6 to 1.15 for eight in ten. Most bulk selenides read about 0.7, as did Ge₂Sb₂Te₅, the best-measured film, while one laboratory's films and two Te-rich glasses mostly read high. It followed the changes among bulk Ge–Ga–Se glasses, but among like tellurides it did worse than assuming none. Other temperatures are unchecked, and many such glasses soften or crystallise below 600 K.", "at_300_k_w_per_m_k": 0.146, "along_x_y_and_z_at_300_k_w_per_m_k": [0.139, 0.152, 0.147], "by_temperature_w_per_m_k": {"100 K": 0.132, "150 K": 0.14, "200 K": 0.143, "250 K": 0.145, "300 K": 0.146, "400 K": 0.147, "500 K": 0.148, "600 K": 0.148}}, "dielectric_response": {"method": "Perturbation theory in r²SCAN+rVV10 by our DFT code, on one shifted k-point, with the ions' part from the harmonic modes at Γ. One soft mode can dominate that part in a cell.", "known_error": "These weren't checked against measurements, and defect levels in a quenched cell's gap can inflate them. In 99 chalcogenide cells the electronic constant was a median 6% above that of a method in VASP, and the static one 9%. In this cell, the program warned that the k-points may be too few for this response.", "electronic_dielectric_constant": 12.8, "static_dielectric_constant": 19.2, "mean_born_charges_e": {"Ge": 1.55, "Si": 1.09, "Te": -1.32}}, "run_times": ["r²SCAN+rVV10 relaxation, perturbation theory with a field and Allen–Feldman sums in our DFT code (100 atoms): 945 s on 16 vCPUs (AMD EPYC)."]}